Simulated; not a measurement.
{"property": "adsorption energy", "adsorbate": "ZnEt2", "adsorbate_name": "diethylzinc", "adsorbate_formula": "C4H10Zn", "surface": "bare W(110)", "series": ["Adsorption of ZnEt2 on the close-packed faces of bare metals, changing the metal", "Adsorption of ZnEt2 on the metals, nitrides and oxides that meet in selective deposition, changing the surface"], "definition": "The energy of the slab with one adsorbate, less those of the relaxed clean slab and the free adsorbate, so that a negative one means binding. It has no zero-point, thermal or spin–orbit term.", "method": "Plane-wave PAW DFT, with a dipole correction and Gaussian smearing of 0.2 eV, extrapolated to none. r²SCAN+rVV10 relaxed the slabs at a cutoff of 570 eV with a Γ-centred 3×3 mesh. rev-vdW-DF2 and vdW-DF2 each relaxed the lowest structure and its references again, with no search of its own (so a looser form may be lower in it) and with the slab scaled to its own lattice, at 510 eV (570 for vdW-DF2). The free adsorbate is in a box, at Γ with 0.01 eV of smearing, relaxed from a conformer that the learned potential OrbMol chose. The DFT code's cutoffs are the middle of a smooth edge, and its single points have its search for lower electronic states. The slab's runs have no spin.", "slab": "The slab was cut from the bulk crystal, with 4 atomic layers. The lowest 2 are held at the bulk's places. Its cell has 64 W, and one adsorbate on one side, which is 0.88 per nm².", "search": "The learned potential PET-MAD with D3 and another learned potential proposed poses from 240 starts and 48 further moves. DFT took a few steps in 13 trials, and went on to relax 5. The search was for the whole molecule, and didn't look for its reactions, whose products may lie much lower. Starts were put in contact, so a barrier may lie between the gas and a structure here.", "known_errors": "Against 16 measured energies of NH₃ and small organic molecules on Cu, Ag, Au and Pt, r²SCAN+rVV10 failed our check. It missed them by 0.22 eV on average (31% of their mean), always binding too strongly, and changes between like cases by 0.22 eV (42%). The other methods' errors in the energies were 11% in rev-vdW-DF2, 34% in vdW-DF2 and 55% in RPBE (4 cases). None of those adsorbates had Zn. Against the RPA on its own structures, on Cu, Ru, Mo and TiN, r²SCAN+rVV10 bound molecules more strongly by 0.42 eV on average (44%, in 38 cases), and atoms and radicals by 0.45 eV (12%, in 17). rev-vdW-DF2 did so by 21% and 13%. In 70 random cases, two searches that were at least as thorough as this one differed by over 0.05 eV in five (by up to 1.2 eV, or about 50%), and in a sixth only one of them found a minimum with the molecule whole. So a lower structure is missed in a few per cent or more. In 25 cases, 1.3 to 2 times the area moved the energy by 0.02 eV on average (1%), and 0.19 at most. On ten metallic faces two more held layers moved CO's and O's energies by 0.06 eV on average (2%), and by 0.13 at most.", "adsorption_energy_eV": {"r²SCAN+rVV10": -2.23, "rev-vdW-DF2": -1.81, "vdW-DF2": null}, "why_null": {"vdW-DF2": "It didn't keep this form in that functional. It is split into C2H5Zn (bonded to the surface's W) and C2H5 (bonded to the surface's W). Within the adsorbate 1 Zn–C bond opened."}, "agreement": "The 2 functionals agree on the sign. They span 0.42 eV, or 19% of r²SCAN+rVV10's value.", "lower_product_from_another_start": {"about": "So in r²SCAN+rVV10 the whole adsorbate is at best metastable. The barrier to this wasn't calculated and may be high, and other products may lie lower.", "binding": "It is split into C2H5Zn (bonded to the surface's W) and C2H5 (bonded to the surface's W). Within the adsorbate 1 Zn–C bond opened.", "energy_from_the_same_zero_eV": {"r²SCAN+rVV10": -3.15, "rev-vdW-DF2": -2.68, "vdW-DF2": -1.65}}, "log10_of_the_desorption_rate_per_s": {"about": "Only an estimate, which takes the binding energy for the barrier. Its prefactor of 1e16 per second is assumed, and could be off by two or three powers of ten. Each 0.1 eV of error in the energy is about another, and r²SCAN+rVV10 mostly binds too strongly, so the true rate is probably higher, and may lie outside the range. A reaction may come first.", "150 °C": {"r²SCAN+rVV10": -11, "range_over_the_functionals": [-11, -6]}, "300 °C": {"r²SCAN+rVV10": -4, "range_over_the_functionals": [-4, 0]}}, "in_r²SCAN+rVV10": {"geometry": {"about": "A bond here is a distance within 0.4 Å of the sum of two covalent radii, or 0.3 Å with H.", "binding": "Its Zn is bonded to 4 W of the surface; 1 of its C is bonded to 1 W of the surface; 1 of its H is bonded to 1 W of the surface.", "bonds_to_the_surface": {"adsorbate Zn (which had bonds to 2 C) to surface W": {"ang": [2.57, 2.61, 3.0, 3.14], "bond_index_ICOBI": [0.21, 0.16, 0.1, 0.06]}, "adsorbate C (which had bonds to 1 C, 2 H and 1 Zn) to surface W": {"ang": [2.33], "bond_index_ICOBI": [0.55]}, "adsorbate H (which had bonds to 1 C) to surface W": {"ang": [2.17], "bond_index_ICOBI": [0.06]}}, "height_of_its_lowest_Zn_over_the_outermost_W_ang": 2.09, "its_most_changed_bonds_free_and_adsorbed_ang": {"Zn–C": [[1.93, 2.248], [1.93, 1.978]], "C–H": [[1.092, 1.123], [1.096, 1.119], [1.096, 1.091], [1.094, 1.097]], "C–C": [[1.534, 1.524], [1.534, 1.524]]}, "angles_free_and_adsorbed_deg": {"at its bonded Zn": [[179.8], [122.1]]}, "largest_move_in_the_slab_but_for_H_ang": {"W": 0.16}, "shortest_distance_to_its_periodic_images_ang": 6.54}, "parts_of_the_energy_eV": {"straining_the_slab": 0.21, "straining_the_adsorbate": 1.79, "joining_the_two_in_those_shapes": -4.23}, "rVV10's_term_within_the_whole_eV": -0.61, "bader_charges_e": {"net_on_the_adsorbate's_atoms": -0.39, "at_its_closest_bonds_before_and_after": {"adsorbate C (which had bonds to 1 C, 2 H and 1 Zn)": [-0.31, -0.39], "adsorbate H (which had bonds to 1 C)": [-0.03, -0.09], "adsorbate Zn (which had bonds to 2 C)": [0.78, 0.38], "surface W": [-0.06, -0.01]}}, "dipole_of_the_free_adsorbate_debye": 0.04, "work_function_clean_and_covered_eV": [4.99, 4.4], "d_band_centre_of_the_clean_site_from_the_fermi_level_eV": {"W": 0.0}, "other_relaxed_structures": [{"binding": "1 of its C is bonded to 1 W of the surface; its Zn is bonded to 4 W of the surface; 1 of its H is bonded to 1 W of the surface.", "closest_bonds": ["adsorbate C (which had bonds to 1 C, 2 H and 1 Zn) to surface W, 2.24 Å", "adsorbate Zn (which had bonds to 2 C) to surface W, 2.70 Å"], "energy_from_the_same_zero_eV": -2.18}], "structure": {"about": "In Å, from the slab's nearest atom, with z along the outward normal.", "cell_ang": [[10.951, 0.0, 0.0], [-3.65, 10.325, 0.0], [0.0, 0.0, 31.0]], "adsorbate": ["Zn 3.82 1.37 2.07", "C 0.86 0.09 2.80", "C 2.29 -0.24 2.41", "H 0.58 -0.32 3.78", "H 0.67 1.16 2.81", "H 0.10 -0.40 2.13", "H 2.47 -1.32 2.48", "H 2.92 0.11 3.27", "C 3.32 3.25 4.23", "C 4.47 2.53 3.54", "H 2.58 2.56 4.62", "H 3.68 3.86 5.07", "H 2.81 3.92 3.54", "H 5.22 3.23 3.16", "H 5.00 1.84 4.22"], "nearest_atoms_of_the_slab": ["W 0.00 0.00 0.00", "W 2.74 -0.01 0.13", "W 4.61 2.63 -0.03", "W 5.49 0.01 -0.02", "W 3.67 -2.60 -0.04", "W 1.86 2.61 -0.04", "W 0.92 -2.60 -0.07", "W -0.88 2.60 -0.03", "W -2.73 0.01 -0.04", "W -1.82 -2.58 -0.03", "W 3.67 5.19 -0.03", "W 7.34 2.59 -0.04"]}}, "as_the_other_functionals_relaxed_it": {"rev-vdW-DF2": {"lattice_longer_by_percent": 0.3, "bond_from_its_Zn_to_W_ang": 2.6}}, "orbital_levels_from_the_vacuum_eV": {"about": "An empty level within 1.2 eV of the vacuum is left out.", "r²SCAN+rVV10": {"free_adsorbate": {"highest_filled": -5.64}}}, "runs_below": "They are those on the slab with its adsorbate, and any that ran out of memory. The references' had like inputs, and are left out with their warnings. The first steps were stopped after six on purpose, which the DFT code can call a failure.", "run_times": ["run in the DFT code that needed more memory, 3 runs: 34 to 176 s each on 8 vCPUs (AMD EPYC).", "relaxations with a learned potential, and not DFT (79 atoms): 31 s on one shared H100.", "search for poses with the learned potential PET-MAD-S 1.6.0 and D3 (79 atoms): 964 s on 16 vCPUs (AMD EPYC).", "r²SCAN+rVV10 first steps from several poses in the DFT code, 4 runs (79 atoms): 1,385 to 2,938 s each on 8 vCPUs (AMD EPYC).", "r²SCAN+rVV10 relaxation, 4 runs (79 atoms): 235 to 1,749 s each on 8 vCPUs (AMD EPYC).", "r²SCAN+rVV10 single point, 3 runs (79 atoms): 305 to 633 s each on 16 vCPUs (AMD EPYC).", "rev-vdW-DF2 relaxation, 2 runs (79 atoms): 827 to 1,183 s each on 8 vCPUs (AMD EPYC).", "rev-vdW-DF2 single point, 2 runs (79 atoms): 85 to 113 s each on 16 vCPUs (AMD EPYC).", "vdW-DF2 relaxation, 2 runs (79 atoms): 1,043 to 1,541 s each on 16 vCPUs (AMD EPYC).", "vdW-DF2 single point, 2 runs (79 atoms): 122 to 152 s each on 16 vCPUs (AMD EPYC, Intel Xeon)."]}